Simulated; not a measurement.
{"material": "amorphous SiO₂/largely crystalline HfO₂ with an oxide layer of 75% Ta and 25% Mg", "family": "dipole layers between amorphous silica and largely crystalline hafnia", "design": {"dopant": "Mg", "codopant": "Ta", "share": 75}, "added_cations_1e14_per_cm2": {"Mg": 1.81, "Ta": 5.44}, "method": "Learned potentials made this structure. NEP89 quenched the two films, and PET-MAD relaxed them, and then, with every mass set to 25 u, melted the middle of the stack at 5000 K, held it at 3200 K for 4.5 ps, cooled it to 1400 K in 9 ps and then to 100 K, and relaxed it. r²SCAN at 500 eV (PAW, Γ point, dipole correction) then relaxed it for up to 12 steps, towards 0.12 eV/Å. Atoms tagged 0 stayed where the potentials put them, and those tagged 2 moved as one body. The undoped stacks' and crystalline oxides' values were calculated beforehand in the DFT code, with the same PAW files. A threshold shift is the vacuum step of a blank, which is the same stack with a layer of HfO₂, less this stack's.", "check_against_measurements": "This method missed its check: for six elements, differences between mean shifts were 0.32 V off, where 0.25 was allowed and predicting no change gives 0.44. That supports a large change's direction, and not its size. The other quantities are unchecked.", "limits": "There is no silicon channel, gate metal or fixed charge, and the layer was put at the interface by hand. The potentials have no explicit long-range electrostatics. PET-MAD's energies favour large dipoles more than r²SCAN's do, so it probably exaggerates differences between layers. The slab's free faces can set its gap. The melt's height is fixed by an assumed volume for each oxide, which the added thickness mostly repeats.", "note": "This is one small glass. Its step scatters from glass to glass by 0.6 to 1.2 V, depending on the layer, so only the mean of many is a prediction. A state's shares are as the DFT code divides it among the atoms, and another division would give other shares.", "zero_of_the_shifts": "The blank only adds HfO₂ to HfO₂, which should shift nothing, yet its vacuum step lies 0.26 ± 0.05 V from that of the stack with no layer, for an unknown cause. So the zero of these shifts is unsure by about that much, and those from the blank were mostly more negative than the measured ones. This layer's mean shift is negative from the blank and positive from the stack with no layer, so the calculation doesn't show which way it moves a threshold.", "threshold_shift_of_all_cells_V": {"mean": -0.148, "standard_error": 0.067, "cells": 127, "mean_from_the_stack_with_no_layer": 0.116}, "r2SCAN": {"vacuum_step_hafnia_less_silica_eV": -1.75, "slab_gap_eV": 3.405, "highest_filled_state_shares": {"O": 0.94, "Si": 0.04, "Hf": 0.0, "Ta": 0.0, "Mg": 0.01}, "lowest_empty_state_shares": {"O": 0.33, "Si": 0.01, "Hf": 0.08, "Ta": 0.58, "Mg": 0.0}, "threshold_shift_V": 1.203, "largest_force_left_eV_per_angstrom": 0.058, "dopants": {"Mg": {"effective_coordination_number": 4.49, "oxygen_bond_angstrom": 2.023, "share_of_its_oxygens_on_Si": 0.3, "share_of_its_oxygens_on_Hf": 0.3}, "Ta": {"effective_coordination_number": 4.74, "oxygen_bond_angstrom": 1.92, "share_of_its_oxygens_on_Si": 0.21, "share_of_its_oxygens_on_Hf": 0.58}}, "Si_O_Si_bridges": 44, "oxygens_on_one_Si": 8, "O_O_bonds": 0}, "structure_from_the_learned_potentials": {"cell_angstrom": [10.5, 10.5, 29.0], "elements": "O O Si Si O O O O O Si O O O Si Si Si O O Si O Si O O Si O Si O Si O O O O O O O Si Si O Si O Si Si Si O O O Si Si O Si O O O O Si O O Si O O O O O O Si O O O O O Si O Hf O O O O Hf Hf Hf O O O O O Hf O Hf O Hf O O O O Hf Hf O O Hf O O O Hf Hf Hf O O O O Hf O O Hf O O Hf Hf O O O O O O O O Hf O Hf O O O O Hf O O O Hf Hf O Hf O O Hf O O O Ta O O O O O O Mg O O O O Ta O O O Mg O Ta Ta O Ta Ta", "tags": "0101110001010011111010110011101101100000001000010100000110111011010100112212122211112121211122221212111212221122211211221221111211121221222112121111111111111111111111111", "positions_angstrom": [[4.548, 9.423, 6.054], [9.83, 3.391, 9.172], [1.286, 8.733, 8.663], [0.703, 2.564, 9.519], [4.96, 1.798, 15.408], [3.771, 2.747, 10.784], [8.358, 1.677, 8.224], [8.595, 7.397, 7.517], [8.01, 4.345, 7.329], [4.926, 5.449, 9.676], [7.079, 8.586, 5.564], [0.975, 1.516, 10.79], [4.397, 6.359, 8.441], [4.321, 5.8, 6.944], [8.698, 9.276, 11.16], [4.29, 10.024, 12.386], [9.124, 9.047, 9.618], [8.174, 4.484, 11.749], [1.278, 5.457, 13.426], [0.946, 1.65, 8.206], [9.347, 7.514, 8.981], [2.76, 8.645, 7.975], [5.89, 1.427, 9.469], [6.504, 8.179, 12.488], [8.089, 6.135, 5.338], [7.242, 4.876, 5.985], [9.617, 8.306, 12.076], [4.645, 2.502, 9.388], [4.9, 8.508, 12.356], [6.336, 0.711, 5.082], [7.122, 8.89, 11.168], [3.706, 5.358, 10.754], [6.229, 2.314, 7.121], [6.316, 2.089, 17.781], [1.87, 4.357, 12.316], [0.662, 1.818, 6.595], [0.393, 9.435, 5.988], [3.767, 2.085, 8.056], [6.037, 2.273, 5.524], [2.039, 2.406, 6.019], [8.977, 3.139, 7.793], [6.831, 1.205, 8.122], [1.682, 0.078, 11.148], [0.237, 0.528, 5.689], [6.647, 10.227, 7.501], [4.456, 2.57, 5.383], [3.451, 2.866, 6.638], [0.491, 8.38, 12.946], [1.895, 8.942, 5.546], [2.748, 4.069, 10.963], [9.952, 2.892, 6.51], [6.951, 3.549, 5.012], [3.434, 4.455, 6.921], [9.718, 8.455, 5.395], [8.378, 7.651, 5.93], [5.261, 3.969, 9.105], [1.716, 3.807, 9.751], [3.227, 8.516, 6.401], [1.147, 9.809, 12.465], [10.277, 5.259, 14.063], [3.32, 0.063, 11.22], [3.613, 6.975, 6.074], [7.116, 6.705, 12.507], [6.279, 5.988, 10.285], [6.135, 9.835, 6.004], [8.734, 6.515, 10.098], [0.512, 7.299, 8.839], [1.354, 6.974, 12.775], [0.296, 9.447, 7.601], [5.799, 5.492, 6.378], [7.652, 5.839, 11.161], [1.348, 9.55, 9.989], [1.481, 0.165, 22.458], [5.316, 8.919, 21.979], [9.15, 6.962, 20.003], [0.113, 0.169, 23.931], [0.974, 3.556, 20.269], [9.318, 1.915, 23.558], [1.48, 7.165, 22.457], [9.318, 8.913, 23.561], [2.364, 5.136, 14.667], [5.438, 4.219, 15.467], [10.096, 2.423, 14.105], [1.207, 0.007, 20.369], [5.361, 7.168, 23.937], [7.044, 8.93, 15.989], [8.173, 0.165, 23.987], [7.506, 5.58, 19.574], [2.593, 1.915, 22.174], [0.243, 5.537, 19.813], [8.588, 1.979, 16.612], [6.398, 0.362, 20.157], [0.114, 7.168, 23.932], [8.173, 3.666, 23.985], [4.066, 8.914, 23.562], [6.73, 7.165, 22.463], [6.165, 7.115, 15.482], [0.066, 5.421, 21.974], [10.338, 8.816, 16.378], [7.841, 1.915, 22.175], [9.208, 5.164, 18.34], [2.625, 10.117, 16.732], [5.449, 2.297, 19.725], [1.481, 3.665, 22.458], [5.633, 8.97, 19.747], [8.172, 7.164, 23.988], [5.362, 0.167, 23.936], [7.842, 5.416, 22.174], [7.199, 0.485, 15.206], [2.419, 10.283, 18.68], [7.844, 8.914, 22.175], [5.362, 3.667, 23.937], [4.065, 5.415, 23.563], [4.096, 3.704, 19.877], [0.725, 8.959, 18.248], [4.066, 1.914, 23.564], [7.886, 0.678, 18.27], [3.639, 6.484, 16.727], [0.066, 8.92, 21.975], [5.315, 5.42, 21.98], [0.481, 4.033, 16.426], [0.113, 3.666, 23.93], [2.92, 3.666, 23.985], [6.511, 7.204, 20.283], [0.657, 6.725, 16.547], [10.391, 1.662, 19.9], [5.103, 9.553, 15.796], [6.73, 0.164, 22.464], [8.671, 9.776, 17.005], [8.741, 2.26, 19.184], [7.109, 9.074, 13.751], [2.921, 0.165, 23.986], [2.564, 3.211, 18.804], [0.066, 1.92, 21.972], [2.594, 8.916, 22.171], [3.709, 1.376, 18.967], [9.317, 5.415, 23.56], [6.729, 3.666, 22.463], [5.314, 1.92, 21.979], [9.398, 5.495, 16.221], [1.203, 7.194, 20.361], [2.92, 7.165, 23.984], [10.238, 8.684, 19.97], [2.593, 5.416, 22.173], [9.164, 10.362, 19.698], [0.186, 0.269, 15.904], [2.015, 5.42, 16.623], [1.779, 5.227, 18.552], [6.516, 9.31, 18.006], [5.584, 0.544, 12.5], [2.26, 1.922, 15.199], [8.0, 4.238, 15.55], [3.167, 3.816, 16.997], [3.659, 3.311, 15.154], [0.195, 8.511, 14.491], [1.16, 1.692, 18.311], [6.805, 3.819, 20.298], [8.683, 7.419, 16.177], [5.368, 5.808, 16.42], [7.322, 2.448, 13.774], [8.622, 0.25, 11.954], [3.413, 10.176, 13.729], [8.868, 3.882, 13.424], [6.369, 5.621, 17.968], [7.273, 0.628, 13.277], [3.798, 0.274, 15.451], [3.775, 8.999, 19.299], [6.973, 2.531, 15.826], [0.403, 2.065, 15.662]]}, "structure_after_r2SCAN": {"cell_angstrom": [10.5, 10.5, 29.0], "elements": "O O Si Si O O O O O Si O O O Si Si Si O O Si O Si O O Si O Si O Si O O O O O O O Si Si O Si O Si Si Si O O O Si Si O Si O O O O Si O O Si O O O O O O Si O O O O O Si O Hf O O O O Hf Hf Hf O O O O O Hf O Hf O Hf O O O O Hf Hf O O Hf O O O Hf Hf Hf O O O O Hf O O Hf O O Hf Hf O O O O O O O O Hf O Hf O O O O Hf O O O Hf Hf O Hf O O Hf O O O Ta O O O O O O Mg O O O O Ta O O O Mg O Ta Ta O Ta Ta", "tags": "0101110001010011111010110011101101100000001000010100000110111011010100112212122211112121211122221212111212221122211211221221111211121221222112121111111111111111111111111", "positions_angstrom": [[4.548, 9.423, 6.054], [9.84, 3.399, 9.167], [1.286, 8.733, 8.663], [0.732, 2.602, 9.495], [5.209, 2.037, 15.325], [3.773, 2.786, 10.768], [8.358, 1.677, 8.224], [8.595, 7.397, 7.517], [8.01, 4.345, 7.329], [4.962, 5.469, 9.674], [7.079, 8.586, 5.564], [1.07, 1.571, 10.757], [4.397, 6.359, 8.441], [4.321, 5.8, 6.944], [8.799, 9.392, 11.08], [4.426, 10.192, 12.319], [9.168, 9.118, 9.535], [8.269, 4.612, 11.762], [1.427, 5.632, 13.351], [0.946, 1.65, 8.206], [9.358, 7.562, 8.959], [2.76, 8.645, 7.975], [5.894, 1.443, 9.466], [6.632, 8.343, 12.467], [8.089, 6.135, 5.338], [7.242, 4.876, 5.985], [9.741, 8.438, 11.988], [4.654, 2.522, 9.378], [5.031, 8.677, 12.382], [6.336, 0.711, 5.082], [7.223, 9.006, 11.114], [3.742, 5.387, 10.748], [6.229, 2.314, 7.121], [6.555, 2.386, 17.68], [1.884, 4.462, 12.266], [0.662, 1.818, 6.595], [0.393, 9.435, 5.988], [3.767, 2.085, 8.056], [6.037, 2.273, 5.524], [2.039, 2.406, 6.019], [8.977, 3.139, 7.793], [6.831, 1.205, 8.122], [1.804, 0.14, 11.079], [0.237, 0.528, 5.689], [6.647, 10.227, 7.501], [4.456, 2.57, 5.383], [3.451, 2.866, 6.638], [0.604, 8.524, 12.874], [1.895, 8.942, 5.546], [2.763, 4.116, 10.927], [9.952, 2.892, 6.51], [6.951, 3.549, 5.012], [3.434, 4.455, 6.921], [9.718, 8.455, 5.395], [8.378, 7.651, 5.93], [5.284, 3.987, 9.1], [1.737, 3.858, 9.706], [3.227, 8.516, 6.401], [1.302, 9.93, 12.431], [10.443, 5.488, 14.035], [3.451, 0.106, 11.102], [3.613, 6.975, 6.074], [7.193, 6.849, 12.496], [6.298, 6.009, 10.317], [6.135, 9.835, 6.004], [8.737, 6.606, 10.091], [0.512, 7.299, 8.839], [1.493, 7.139, 12.693], [0.296, 9.447, 7.601], [5.799, 5.492, 6.378], [7.689, 5.938, 11.168], [1.388, 9.58, 9.975], [1.723, 0.55, 22.351], [5.558, 9.304, 21.872], [9.411, 7.34, 19.86], [0.355, 0.554, 23.824], [1.242, 3.921, 20.168], [9.56, 2.3, 23.451], [1.722, 7.55, 22.35], [9.56, 9.298, 23.454], [2.569, 5.366, 14.544], [5.708, 4.451, 15.365], [10.335, 2.669, 14.082], [1.456, 0.388, 20.265], [5.603, 7.553, 23.83], [7.276, 9.177, 15.922], [8.415, 0.55, 23.879], [7.755, 5.935, 19.467], [2.835, 2.3, 22.067], [0.513, 5.903, 19.696], [8.822, 2.21, 16.522], [6.651, 0.71, 20.068], [0.356, 7.553, 23.824], [8.415, 4.05, 23.878], [4.307, 9.298, 23.455], [6.972, 7.55, 22.356], [6.415, 7.35, 15.398], [0.308, 5.806, 21.867], [10.562, 9.076, 16.307], [8.083, 2.3, 22.068], [9.462, 5.478, 18.265], [2.911, 10.393, 16.663], [5.707, 2.647, 19.618], [1.722, 4.05, 22.35], [5.871, 9.327, 19.659], [8.414, 7.549, 23.881], [5.603, 0.552, 23.828], [8.084, 5.801, 22.067], [7.436, 0.702, 15.118], [2.672, 10.625, 18.593], [8.086, 9.299, 22.068], [5.604, 4.052, 23.83], [4.307, 5.799, 23.456], [4.364, 4.06, 19.757], [0.99, 9.291, 18.155], [4.308, 2.299, 23.457], [8.139, 0.981, 18.172], [3.879, 6.766, 16.56], [0.308, 9.304, 21.867], [5.557, 5.805, 21.873], [0.741, 4.308, 16.364], [0.355, 4.051, 23.822], [3.162, 4.051, 23.878], [6.778, 7.579, 20.172], [0.897, 7.016, 16.447], [10.634, 2.036, 19.783], [5.33, 9.775, 15.629], [6.972, 0.549, 22.356], [8.905, 10.018, 16.942], [8.978, 2.598, 19.074], [7.304, 9.28, 13.667], [3.163, 0.55, 23.879], [2.828, 3.555, 18.703], [0.308, 2.305, 21.865], [2.836, 9.3, 22.064], [3.952, 1.722, 18.887], [9.559, 5.8, 23.452], [6.971, 4.05, 22.356], [5.556, 2.305, 21.872], [9.624, 5.75, 16.128], [1.458, 7.559, 20.257], [3.162, 7.55, 23.877], [10.495, 9.042, 19.865], [2.835, 5.8, 22.066], [9.428, 10.722, 19.594], [0.462, 0.514, 15.856], [2.253, 5.717, 16.497], [2.042, 5.564, 18.439], [6.704, 9.672, 17.892], [5.732, 0.71, 12.426], [2.506, 2.196, 15.13], [8.241, 4.464, 15.465], [3.457, 4.136, 16.898], [3.912, 3.567, 15.064], [0.268, 8.699, 14.407], [1.393, 2.049, 18.176], [7.061, 4.174, 20.196], [8.894, 7.652, 16.147], [5.603, 6.046, 16.316], [7.531, 2.634, 13.683], [8.751, 0.388, 11.827], [3.543, 10.454, 13.641], [9.06, 4.077, 13.402], [6.592, 5.929, 17.882], [7.441, 0.807, 13.174], [4.04, 0.522, 15.346], [4.009, 9.357, 19.251], [7.207, 2.762, 15.717], [0.662, 2.317, 15.625]]}, "run_times": ["melt and quench of 2 cells with the learned potential PET-MAD, 64 runs (169 atoms): 2,224 to 4,476 s each on 4 vCPUs (AMD EPYC, Intel Xeon).", "r²SCAN relaxation, 128 runs (169 atoms): 119 to 1,225 s each on 16 vCPUs (AMD EPYC, Intel Xeon).", "HSE06 single point, 4 runs (169 atoms): 440 to 830 s each on 16 vCPUs (AMD EPYC, Intel Xeon)."]}